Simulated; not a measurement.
{"material": "amorphous Si₅₃Ge₃₂Ca₁₅ oxide", "family": "silicate glasses and oxynitrides", "design": {"base": "Si", "second": "Ge", "second_percent": 32, "third": "Ca", "third_percent": 15, "fourth": null, "fourth_percent": 0, "nitrogen": 0}, "nominal_atomic_percent": {"Ca": 5.26, "Ge": 11.23, "O": 64.91, "Si": 18.6}, "method": "One cell of this glass, which learned potentials quenched from the melt and DFT then relaxed. One cell's values scatter about the glass's. Springs kept the hot anions from pairing. So fast a quench leaves more disorder than a real glass has, and the composition may really crystallise or unmix. VASP then calculated the cells in r²SCAN+rVV10 at one k-point, without spin. A cell counts as relaxed if no force is over 0.15 eV/Å. A learned potential proposes how the ions follow a strain or a field, and directions in which it slides are pinned. That can leave one cell's modulus a fifth too high. The moduli are Voigt's averages, an upper bound. Neighbours are counted within 1.32 times the cation's usual distance to its three nearest anions, and their means are over the cations. The mean bond length averages each kind of bond's median. The formation energy is from the elements' crystals and molecules, whose runs had their own cutoff and k-meshes, with no correction. The electrons' responses are plain r²SCAN's. The spectrum is of independent electrons on a finer mesh, with the empty bands raised by HSE06's shift. Tauc's line is fitted where α is 30,000 to 200,000 per cm, and no gap is given where it ends well below the cells' lowest transitions. The index is at 633 nm, from ε∞ in a finite field, with that spectrum's dispersion.", "check_against_measurements": {"summary": "Against measurements on dense films and bulk glasses of oxides and oxynitrides, this method's mean error, and its root-mean-square error in a change, were: density 1% low and 5% (45 cases); Young's modulus 18% low and 21% (29 cases); index 1% high and 3% (34 cases); dielectric constant κ 3% low and 37% (76 cases); Tauc gap 13% low and 23% (31 cases, and 1 with no value). Over amorphous materials of all sorts, they were 1% high and 2% for 50 bond lengths, and 1% high and 13% for 53 coordination numbers. No formation energy or thermal conductivity was compared.", "properties": {"density": {"bar": "met", "least_change_taken_as_resolved": "12%"}, "Young's modulus": {"bar": "missed, with an error in a change of 21% (23% among films), against a bar of 11% and 64% for predicting no change", "least_change_taken_as_resolved": "26%"}, "refractive index": {"bar": "missed, with an error in a change of 4.1% among films, against a bar of 3.5% and 19% for predicting no change", "least_change_taken_as_resolved": "7%"}, "dielectric constant κ": {"bar": "missed, with an error in a change of 37% (45% among films), against a bar of 15% and 90% for predicting no change", "least_change_taken_as_resolved": "57%"}, "Tauc gap": {"bar": "missed, with an error in a change of 23%, against a bar of 9% and 39% for predicting no change", "least_change_taken_as_resolved": "26%"}, "mean bond length": {"bar": "missed, with an error in a change of 2.7% among films, against a bar of 2% and 22% for predicting no change", "least_change_taken_as_resolved": "4%"}, "mean coordination number": {"bar": "missed, with an error in a change of 13% (15% among films), against a bar of 10% and 69% for predicting no change", "least_change_taken_as_resolved": "17%"}}}, "atoms_in_the_cell": {"Ca": 6, "Ge": 11, "O": 64, "Si": 18}, "density_g_per_cm3": 2.929, "youngs_modulus_gpa": 60.617, "mean_coordination": 4.371, "mean_bond_length_angstrom": 1.844, "formation_energy_ev_per_atom": -2.631, "static_dielectric_constant": 5.945, "refractive_index": 1.577, "tauc_gap_ev": 5.89, "bulk_modulus_gpa": 43.938, "shear_modulus_gpa": 23.864, "electronic_dielectric_constant": 2.448, "hse06_gap_between_levels_at_gamma_ev": 4.637, "failures": [], "structure_from_the_learned_potential": {"cubic_cell_side_angstrom": 11.328, "positions_angstrom": {"Ca": [[11.2, 6.418, 1.807], [3.161, 6.513, 3.932], [6.899, 5.895, 2.932], [6.549, 0.068, 0.514], [2.727, 0.355, 4.477], [5.287, 2.595, 9.905]], "Ge": [[10.132, 10.371, 10.58], [2.748, 5.375, 8.052], [1.794, 8.235, 7.1], [2.922, 3.518, 5.437], [7.539, 10.342, 3.393], [8.506, 8.286, 0.949], [5.798, 5.448, 8.933], [2.509, 2.062, 1.116], [4.358, 3.367, 2.629], [8.763, 1.839, 10.589], [1.698, 8.81, 2.514]], "O": [[3.237, 1.938, 2.917], [9.827, 10.192, 8.891], [0.5, 5.888, 3.851], [6.838, 0.554, 2.843], [2.82, 7.118, 7.962], [5.353, 7.086, 4.136], [8.446, 4.956, 4.055], [4.734, 10.13, 8.433], [7.399, 4.566, 9.037], [8.841, 5.698, 6.957], [7.181, 2.132, 11.129], [2.955, 5.359, 11.306], [10.17, 2.58, 11.268], [4.596, 11.276, 6.073], [2.445, 4.879, 6.396], [10.053, 4.047, 2.127], [4.982, 7.101, 0.512], [2.701, 9.704, 6.803], [0.355, 11.147, 10.612], [6.323, 9.57, 4.303], [8.87, 0.724, 6.433], [5.744, 1.701, 7.873], [6.216, 5.345, 7.095], [4.76, 5.091, 2.009], [1.48, 7.607, 5.501], [7.507, 7.571, 5.499], [6.499, 1.516, 5.235], [4.122, 2.888, 0.902], [5.322, 9.422, 10.804], [0.103, 8.428, 3.344], [2.476, 0.354, 0.866], [2.204, 7.213, 2.113], [4.792, 0.522, 10.519], [1.488, 4.87, 9.153], [9.039, 8.209, 7.522], [2.656, 9.796, 3.508], [8.866, 0.116, 11.141], [5.622, 7.185, 9.238], [9.057, 1.78, 8.89], [7.41, 7.936, 10.972], [11.041, 0.801, 4.899], [5.526, 4.86, 10.722], [4.147, 2.4, 5.848], [0.437, 4.657, 0.286], [10.719, 2.437, 6.966], [3.47, 4.28, 3.976], [4.201, 4.616, 8.617], [2.767, 10.077, 10.172], [1.603, 2.363, 5.408], [8.822, 6.935, 1.917], [7.669, 9.632, 1.794], [0.871, 2.493, 1.767], [6.022, 3.106, 3.156], [8.159, 3.232, 6.851], [0.358, 8.469, 8.047], [10.561, 10.044, 6.342], [5.103, 8.622, 6.32], [1.204, 9.416, 0.942], [8.51, 2.366, 3.596], [9.965, 8.887, 0.17], [10.132, 7.355, 5.37], [9.032, 10.524, 4.229], [10.656, 3.44, 4.561], [2.104, 2.822, 10.774]], "Si": [[6.05, 8.149, 5.082], [1.714, 10.587, 11.308], [5.824, 7.88, 10.691], [6.965, 1.941, 3.76], [11.31, 2.32, 5.463], [4.5, 5.534, 0.454], [4.326, 9.902, 6.915], [1.797, 4.403, 10.682], [10.275, 9.216, 7.708], [9.16, 2.059, 7.329], [5.346, 1.432, 6.397], [9.838, 11.183, 5.465], [11.038, 3.349, 1.041], [7.677, 4.676, 7.407], [9.38, 3.781, 3.63], [0.166, 7.268, 4.532], [8.843, 7.159, 6.299], [4.338, 10.446, 9.959]]}}, "structure_relaxed_by_dft": {"cubic_cell_side_angstrom": 11.335, "positions_angstrom": {"Ca": [[11.233, 6.442, 1.795], [3.178, 6.511, 3.928], [6.902, 5.882, 2.926], [6.537, 0.078, 0.524], [2.745, 0.366, 4.502], [5.25, 2.596, 9.924]], "Ge": [[10.135, 10.392, 10.584], [2.749, 5.384, 8.061], [1.797, 8.25, 7.106], [2.921, 3.517, 5.435], [7.542, 10.35, 3.391], [8.516, 8.291, 0.957], [5.808, 5.441, 8.937], [2.508, 2.062, 1.122], [4.363, 3.373, 2.626], [8.747, 1.857, 10.597], [1.712, 8.83, 2.525]], "O": [[3.227, 1.949, 2.92], [9.821, 10.203, 8.894], [0.521, 5.894, 3.839], [6.838, 0.561, 2.851], [2.823, 7.131, 7.978], [5.366, 7.079, 4.133], [8.438, 4.959, 4.069], [4.735, 10.124, 8.441], [7.417, 4.573, 9.039], [8.845, 5.691, 6.951], [7.161, 2.142, 11.142], [2.955, 5.362, 11.307], [10.158, 2.606, 11.271], [4.624, 11.28, 6.086], [2.449, 4.882, 6.402], [10.053, 4.061, 2.134], [4.978, 7.106, 0.503], [2.711, 9.715, 6.794], [0.363, 11.151, 10.606], [6.325, 9.568, 4.296], [8.869, 0.708, 6.439], [5.734, 1.742, 7.881], [6.213, 5.33, 7.092], [4.756, 5.095, 2.006], [1.482, 7.604, 5.514], [7.517, 7.583, 5.508], [6.505, 1.527, 5.243], [4.14, 2.874, 0.899], [5.347, 9.426, 10.808], [0.119, 8.443, 3.358], [2.471, 0.354, 0.866], [2.226, 7.233, 2.111], [4.788, 0.518, 10.524], [1.482, 4.873, 9.158], [9.061, 8.199, 7.525], [2.673, 9.821, 3.52], [8.869, 0.132, 11.152], [5.629, 7.183, 9.24], [9.052, 1.78, 8.898], [7.421, 7.902, 10.992], [11.037, 0.805, 4.894], [5.529, 4.86, 10.726], [4.131, 2.367, 5.818], [0.441, 4.66, 0.293], [10.715, 2.425, 6.972], [3.482, 4.287, 3.983], [4.199, 4.616, 8.624], [2.777, 10.063, 10.194], [1.594, 2.368, 5.419], [8.845, 6.954, 1.948], [7.674, 9.652, 1.783], [0.86, 2.494, 1.763], [6.03, 3.11, 3.156], [8.16, 3.224, 6.847], [0.366, 8.492, 8.065], [10.569, 10.04, 6.339], [5.105, 8.623, 6.316], [1.191, 9.43, 0.957], [8.522, 2.37, 3.604], [9.968, 8.899, 0.163], [10.14, 7.346, 5.359], [9.041, 10.528, 4.223], [10.663, 3.451, 4.566], [2.11, 2.822, 10.782]], "Si": [[6.058, 8.148, 5.083], [1.715, 10.588, 11.317], [5.835, 7.879, 10.693], [6.974, 1.949, 3.768], [11.307, 2.323, 5.467], [4.5, 5.539, 0.45], [4.338, 9.906, 6.918], [1.795, 4.402, 10.689], [10.282, 9.223, 7.715], [9.154, 2.049, 7.334], [5.351, 1.441, 6.404], [9.842, 11.184, 5.465], [11.033, 3.359, 1.046], [7.68, 4.669, 7.404], [9.384, 3.793, 3.637], [0.173, 7.27, 4.535], [8.856, 7.153, 6.296], [4.346, 10.44, 9.969]]}}, "run_times": ["melt and quench on the learned potential PET-MAD-S 1.6 (with VASP's single points, to correct its pressure), 6 runs (97 to 100 atoms): 8,166 to 10,441 s each on 4 vCPUs (AMD EPYC).", "r²SCAN+rVV10 relaxation in VASP, 6 runs (97 to 100 atoms): 535 to 1,759 s each on 16 vCPUs (AMD EPYC, Intel Xeon).", "r²SCAN response to a field in VASP, 4 runs (97 to 100 atoms): 1,802 to 2,793 s each on 16 vCPUs (AMD EPYC).", "r²SCAN response to a field in VASP (again, by damped steps, as the Born charges had missed their sum rule), 2 runs (99 to 100 atoms): 3,306 to 3,796 s each on 16 vCPUs (AMD EPYC).", "r²SCAN+rVV10 force constants in VASP, 4 runs (97 to 100 atoms): 940 to 1,570 s each on 16 vCPUs (AMD EPYC).", "r²SCAN+rVV10 elastic constants in VASP, 6 runs (97 to 100 atoms): 1,872 to 2,689 s each on 16 vCPUs (AMD EPYC, Intel Xeon).", "HSE06 levels in VASP, 4 runs (97 to 100 atoms): 235 to 326 s each on 16 vCPUs (AMD EPYC, Intel Xeon).", "r²SCAN optical spectrum in VASP, 4 runs (97 to 100 atoms): 864 to 1,017 s each on 16 vCPUs (AMD EPYC)."]}